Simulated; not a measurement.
{"material": "amorphous SiO₂/largely crystalline HfO₂ with an oxide layer of 50% B and 50% Ca, at 10.9×10¹⁴ cations/cm²", "family": "thinner and thicker dipole layers between amorphous silica and largely crystalline hafnia", "design": {"dopant": "B", "codopant": "Ca", "share": 50, "cations": 12}, "added_cations_1e14_per_cm2": {"B": 5.44, "Ca": 5.44}, "method": "Learned potentials made this structure. NEP89 quenched the two films, and PET-MAD relaxed them, and then, with every mass set to 25 u, melted the middle of the stack at 5000 K, held it at 3200 K for 4.5 ps, cooled it to 1400 K in 9 ps and then to 100 K, and relaxed it. r²SCAN at 500 eV (PAW, Γ point, dipole correction) then relaxed it for up to 12 steps, towards 0.12 eV/Å. Atoms tagged 0 stayed where the potentials put them, and those tagged 2 moved as one body. The undoped stacks' and crystalline oxides' values were calculated beforehand in the DFT code, with the same PAW files. A threshold shift is the vacuum step of a blank, which is the same stack with a layer of HfO₂, less this stack's. The blank's layer has as many cations as this one. What HSE06 adds to the blank is taken from a blank with eight. No cell was tested for whether bonds still join the silica to the hafnia.", "check_against_measurements": "At this dose the method failed its check. With La, Al and Y, mean shifts from the blank were 0.37 V off, where predicting no shift gives 0.29, though the three came out in the measured order. From the stack with no layer, which wasn't the check's zero, they were 0.20 V off. The measured values were interpolated or scaled from other doses, and the other elements and quantities are unchecked at this one. No measured shift was compared for B. No measured shift was compared for Ca.", "limits": "There is no silicon channel, gate metal or fixed charge, and the layer was put at the interface by hand. The potentials have no explicit long-range electrostatics. PET-MAD's energies favour large dipoles more than r²SCAN's do, so it probably exaggerates differences between layers. The slab's free faces can set its gap. The melt's height is fixed by an assumed volume for each oxide, which the added thickness mostly repeats.", "note": "This is one small glass. Its step scatters from glass to glass by 0.6 to 1.2 V, depending on the layer, so only the mean of many is a prediction. A state's shares are as the DFT code divides it among the atoms, and another division would give other shares.", "zero_of_the_shifts": "The blank only adds HfO₂ to HfO₂, which should shift nothing, yet its vacuum step lies 0.41 ± 0.05 V from that of the stack with no layer, for an unknown cause. So the zero of these shifts is unsure by about that much, and those from the blank were mostly more negative than the measured ones.", "threshold_shift_of_all_cells_V": {"mean": -0.853, "standard_error": 0.074, "cells": 128, "mean_from_the_stack_with_no_layer": -0.443}, "r2SCAN": {"vacuum_step_hafnia_less_silica_eV": -1.248, "slab_gap_eV": 4.08, "highest_filled_state_shares": {"Si": 0.0, "O": 0.95, "Hf": 0.03, "B": 0.01, "Ca": 0.0}, "lowest_empty_state_shares": {"Si": 0.0, "O": 0.45, "Hf": 0.53, "B": 0.0, "Ca": 0.02}, "threshold_shift_V": -0.549, "largest_force_left_eV_per_angstrom": 0.083, "dopants": {"B": {"effective_coordination_number": 2.92, "oxygen_bond_angstrom": 1.373, "share_of_its_oxygens_on_Si": 0.13, "share_of_its_oxygens_on_Hf": 0.33}, "Ca": {"effective_coordination_number": 4.79, "oxygen_bond_angstrom": 2.326, "share_of_its_oxygens_on_Si": 0.3, "share_of_its_oxygens_on_Hf": 0.43}}, "Si_O_Si_bridges": 45, "oxygens_on_one_Si": 6, "O_O_bonds": 0}, "structure_from_the_learned_potentials": {"cell_angstrom": [10.5, 10.5, 30.0], "elements": "Si O Si O O O O Si Si Si O Si Si O O O O O Si O O O Si Si O O Si O O Si Si O Si O O O O O Si O O Si O O O O O Si Si O O O O Si Si O O O O O O Si Si O O O O Si O Si O O O Hf Hf O Hf Hf O Hf Hf O O O O O O O O O Hf Hf Hf O O O O O O O Hf Hf Hf Hf O O O O Hf O O O Hf O O Hf O O O O O Hf O O O O O Hf O O O O Hf O Hf Hf Hf Hf O O O O O Hf O B Ca O O O O B Ca Ca O O O Ca Ca B B O B B O O O O Ca O O", "tags": "111110010000110110011101010101100001001110000101001011000001110010111011222111211211211111222111121211121212111112122212112122121112111112111221111111111111111111111111111", "positions_angstrom": [[6.194, 7.122, 9.518], [8.102, 9.308, 14.579], [0.73, 3.647, 10.627], [3.628, 2.536, 12.19], [7.253, 0.543, 9.914], [4.228, 0.771, 6.109], [3.615, 0.023, 8.464], [10.3, 6.354, 10.296], [8.544, 1.323, 6.225], [1.654, 8.799, 6.729], [7.317, 7.693, 6.206], [6.32, 3.353, 6.261], [7.639, 6.328, 11.893], [7.358, 3.354, 10.211], [10.498, 6.438, 8.65], [6.372, 6.35, 10.914], [7.178, 7.211, 13.216], [3.289, 8.769, 6.56], [4.272, 9.977, 7.079], [6.325, 8.702, 9.862], [0.46, 10.214, 12.275], [1.8, 0.891, 14.988], [1.027, 1.058, 5.94], [6.025, 3.221, 9.242], [3.034, 5.487, 8.126], [4.967, 2.292, 10.002], [7.544, 6.204, 6.849], [8.897, 6.893, 11.052], [8.376, 9.32, 8.089], [4.928, 1.857, 11.547], [7.518, 3.309, 11.84], [3.107, 3.1, 7.235], [0.102, 6.146, 7.071], [7.594, 2.522, 5.676], [7.888, 10.376, 5.809], [8.695, 2.508, 12.619], [9.104, 5.886, 6.542], [1.35, 9.315, 8.271], [3.185, 4.165, 12.202], [9.786, 10.45, 9.951], [10.061, 4.743, 10.551], [2.081, 4.222, 7.77], [1.308, 1.248, 7.546], [0.946, 4.78, 6.763], [2.177, 1.953, 5.162], [0.083, 2.197, 10.887], [8.712, 1.345, 7.87], [6.443, 9.981, 10.828], [7.343, 9.203, 6.809], [6.665, 4.953, 6.269], [6.188, 2.509, 12.384], [1.139, 9.95, 5.682], [5.099, 0.217, 11.445], [4.051, 5.514, 9.382], [8.544, 0.18, 8.993], [5.803, 9.532, 7.201], [6.145, 2.661, 7.74], [0.892, 7.412, 6.421], [7.179, 6.339, 8.428], [7.644, 4.808, 12.45], [1.514, 3.648, 9.197], [0.34, 0.616, 10.985], [2.012, 0.276, 8.657], [4.918, 3.121, 5.424], [1.592, 4.01, 11.95], [10.025, 1.533, 5.58], [1.827, 0.463, 10.237], [7.039, 8.835, 13.519], [5.343, 4.639, 8.998], [3.613, 2.255, 5.935], [3.645, 5.011, 10.859], [7.328, 9.584, 12.114], [2.084, 9.514, 22.989], [9.09, 7.843, 24.119], [0.351, 5.406, 22.511], [2.244, 2.355, 19.884], [9.066, 2.448, 21.905], [9.18, 1.557, 17.868], [9.099, 4.416, 23.016], [0.19, 8.91, 18.108], [5.114, 8.011, 20.518], [7.34, 6.598, 24.247], [0.063, 1.963, 13.874], [7.345, 1.175, 21.779], [5.588, 1.45, 23.693], [8.707, 0.992, 16.053], [2.268, 4.906, 18.843], [9.595, 4.962, 18.576], [3.162, 8.759, 20.502], [5.396, 2.394, 19.885], [3.831, 0.115, 23.526], [7.332, 0.114, 23.538], [5.587, 7.851, 24.112], [4.306, 10.469, 18.798], [0.245, 2.78, 17.654], [7.299, 2.482, 17.89], [0.217, 8.157, 20.04], [3.842, 9.037, 24.829], [0.584, 5.686, 20.556], [9.09, 1.446, 23.709], [8.031, 9.228, 16.685], [1.997, 6.98, 20.013], [2.705, 0.208, 19.876], [3.85, 5.409, 22.509], [3.912, 6.079, 20.532], [2.089, 1.45, 23.691], [7.608, 5.921, 20.426], [2.079, 6.944, 22.312], [7.819, 4.312, 19.097], [3.707, 0.975, 21.671], [3.275, 10.045, 13.779], [10.096, 8.941, 16.231], [2.084, 2.527, 22.014], [5.601, 4.423, 23.006], [6.999, 8.686, 20.537], [0.329, 0.112, 23.536], [5.581, 6.943, 22.307], [3.84, 6.596, 24.25], [3.741, 10.428, 16.09], [0.336, 9.032, 24.838], [5.464, 4.881, 15.985], [5.46, 1.482, 18.132], [7.33, 9.036, 24.838], [1.899, 7.588, 17.969], [2.1, 4.42, 23.008], [0.341, 6.592, 24.256], [7.329, 3.628, 21.342], [7.355, 5.407, 22.509], [0.356, 3.491, 21.488], [7.534, 4.923, 17.095], [5.021, 7.749, 18.645], [5.589, 9.516, 22.977], [4.87, 8.903, 17.056], [5.67, 4.869, 18.467], [0.557, 3.804, 19.374], [8.624, 7.674, 20.189], [5.692, 2.515, 21.924], [2.086, 7.846, 24.118], [3.867, 3.605, 21.428], [9.089, 10.218, 18.472], [0.403, 1.054, 21.729], [9.093, 6.94, 22.311], [9.084, 9.51, 22.992], [3.968, 3.97, 19.323], [3.922, 7.992, 12.807], [6.162, 4.988, 17.14], [4.983, 6.55, 14.369], [6.386, 10.403, 17.223], [3.56, 7.516, 16.18], [6.44, 8.017, 16.257], [9.14, 2.692, 19.774], [2.404, 7.0, 16.738], [2.15, 8.73, 11.601], [10.139, 10.269, 14.394], [1.769, 5.956, 16.208], [4.13, 2.84, 17.593], [8.704, 7.813, 18.206], [7.293, 3.081, 15.554], [3.263, 4.248, 15.819], [9.492, 2.829, 13.719], [1.173, 2.119, 14.721], [1.33, 10.452, 18.548], [2.993, 0.153, 15.012], [4.239, 9.08, 13.498], [9.143, 3.742, 14.635], [3.72, 4.818, 13.553], [4.597, 7.037, 9.245], [1.032, 7.05, 10.973], [10.405, 4.699, 16.269], [1.474, 3.292, 15.204], [5.524, 9.199, 14.029]]}, "structure_after_r2SCAN": {"cell_angstrom": [10.5, 10.5, 30.0], "elements": "Si O Si O O O O Si Si Si O Si Si O O O O O Si O O O Si Si O O Si O O Si Si O Si O O O O O Si O O Si O O O O O Si Si O O O O Si Si O O O O O O Si Si O O O O Si O Si O O O Hf Hf O Hf Hf O Hf Hf O O O O O O O O O Hf Hf Hf O O O O O O O Hf Hf Hf Hf O O O O Hf O O O Hf O O Hf O O O O O Hf O O O O O Hf O O O O Hf O Hf Hf Hf Hf O O O O O Hf O B Ca O O O O B Ca Ca O O O Ca Ca B B O B B O O O O Ca O O", "tags": "111110010000110110011101010101100001001110000101001011000001110010111011222111211211211111222111121211121212111112122212112122121112111112111221111111111111111111111111111", "positions_angstrom": [[6.198, 7.108, 9.525], [8.245, 9.259, 14.495], [0.748, 3.63, 10.62], [3.64, 2.495, 12.187], [7.259, 0.535, 9.92], [4.228, 0.771, 6.109], [3.615, 0.023, 8.464], [10.336, 6.338, 10.293], [8.544, 1.323, 6.225], [1.654, 8.799, 6.729], [7.317, 7.693, 6.206], [6.32, 3.353, 6.261], [7.686, 6.29, 11.875], [7.376, 3.335, 10.191], [10.498, 6.438, 8.65], [6.41, 6.333, 10.914], [7.248, 7.167, 13.204], [3.289, 8.769, 6.56], [4.272, 9.977, 7.079], [6.324, 8.69, 9.843], [0.51, 10.145, 12.213], [1.945, 0.894, 14.879], [1.027, 1.058, 5.94], [6.033, 3.216, 9.24], [3.034, 5.487, 8.126], [4.972, 2.286, 9.996], [7.544, 6.204, 6.849], [8.94, 6.875, 11.05], [8.376, 9.32, 8.089], [4.942, 1.832, 11.533], [7.551, 3.267, 11.817], [3.107, 3.1, 7.235], [0.102, 6.146, 7.071], [7.594, 2.522, 5.676], [7.888, 10.376, 5.809], [8.715, 2.458, 12.608], [9.104, 5.886, 6.542], [1.35, 9.315, 8.271], [3.208, 4.126, 12.183], [9.803, 10.456, 9.928], [10.081, 4.728, 10.546], [2.081, 4.222, 7.77], [1.308, 1.248, 7.546], [0.946, 4.78, 6.763], [2.177, 1.953, 5.162], [0.096, 2.184, 10.88], [8.712, 1.345, 7.87], [6.453, 9.956, 10.818], [7.343, 9.203, 6.809], [6.665, 4.953, 6.269], [6.211, 2.485, 12.358], [1.139, 9.95, 5.682], [5.114, 0.196, 11.437], [4.057, 5.497, 9.375], [8.544, 0.18, 8.993], [5.803, 9.532, 7.201], [6.145, 2.661, 7.74], [0.892, 7.412, 6.421], [7.179, 6.339, 8.428], [7.671, 4.767, 12.432], [1.527, 3.634, 9.191], [0.364, 0.6, 10.966], [2.012, 0.276, 8.657], [4.918, 3.121, 5.424], [1.613, 3.992, 11.94], [10.025, 1.533, 5.58], [1.853, 0.483, 10.23], [7.123, 8.79, 13.497], [5.358, 4.636, 8.99], [3.613, 2.255, 5.935], [3.661, 4.967, 10.841], [7.347, 9.54, 12.086], [2.254, 9.398, 22.828], [9.26, 7.726, 23.958], [0.521, 5.29, 22.35], [2.428, 2.256, 19.737], [9.241, 2.334, 21.74], [9.357, 1.522, 17.67], [9.269, 4.3, 22.855], [0.382, 8.856, 17.99], [5.323, 7.885, 20.337], [7.511, 6.481, 24.086], [0.189, 1.94, 13.74], [7.522, 1.063, 21.622], [5.758, 1.334, 23.532], [8.921, 1.01, 15.853], [2.443, 4.791, 18.672], [9.759, 4.89, 18.427], [3.387, 8.661, 20.36], [5.557, 2.247, 19.724], [4.001, -0.002, 23.365], [7.502, -0.002, 23.377], [5.757, 7.734, 23.952], [4.538, 10.35, 18.614], [0.433, 2.734, 17.481], [7.467, 2.437, 17.712], [0.418, 8.102, 19.927], [4.012, 8.92, 24.668], [0.747, 5.609, 20.397], [9.261, 1.33, 23.548], [8.221, 9.11, 16.576], [2.174, 6.909, 19.884], [2.956, 0.108, 19.705], [4.021, 5.293, 22.348], [4.085, 5.966, 20.373], [2.26, 1.334, 23.53], [7.764, 5.835, 20.274], [2.249, 6.827, 22.151], [7.986, 4.235, 18.946], [3.885, 0.868, 21.518], [3.352, 9.961, 13.714], [10.295, 8.858, 16.11], [2.247, 2.414, 21.855], [5.771, 4.307, 22.845], [7.206, 8.579, 20.402], [0.5, -0.004, 23.375], [5.751, 6.826, 22.146], [4.01, 6.479, 24.089], [3.958, 10.509, 15.963], [0.506, 8.916, 24.677], [5.6, 4.85, 15.873], [5.656, 1.407, 17.942], [7.5, 8.919, 24.677], [2.084, 7.517, 17.846], [2.27, 4.304, 22.847], [0.511, 6.475, 24.095], [7.494, 3.518, 21.166], [7.526, 5.29, 22.348], [0.528, 3.394, 21.323], [7.676, 4.902, 16.967], [5.194, 7.673, 18.461], [5.759, 9.399, 22.816], [5.068, 8.864, 16.891], [5.823, 4.779, 18.349], [0.731, 3.721, 19.21], [8.834, 7.565, 20.073], [5.864, 2.396, 21.761], [2.256, 7.73, 23.957], [4.042, 3.488, 21.283], [9.292, 10.184, 18.28], [0.551, 0.96, 21.582], [9.263, 6.823, 22.15], [9.254, 9.394, 22.831], [4.122, 3.855, 19.185], [4.077, 7.978, 12.674], [6.305, 4.954, 17.026], [5.058, 6.493, 14.261], [6.612, 10.336, 17.05], [3.691, 7.569, 16.017], [6.638, 7.912, 16.164], [9.315, 2.61, 19.604], [2.583, 6.976, 16.602], [2.225, 8.699, 11.555], [10.278, 10.249, 14.329], [1.988, 5.913, 16.069], [4.303, 2.752, 17.445], [8.922, 7.753, 18.1], [7.417, 3.124, 15.384], [3.416, 4.146, 15.759], [9.61, 2.799, 13.634], [1.313, 2.112, 14.572], [1.567, 10.366, 18.407], [3.142, 0.158, 14.916], [4.347, 9.035, 13.429], [9.309, 3.746, 14.53], [3.796, 4.781, 13.505], [4.6, 7.02, 9.274], [1.087, 7.005, 10.965], [10.59, 4.707, 16.111], [1.62, 3.297, 15.017], [5.608, 9.141, 14.041]]}, "run_times": ["melt and quench of 2 cells with the learned potential PET-MAD, 64 runs (171 atoms): 2,069 to 6,524 s each on 4 vCPUs (AMD EPYC, Intel Xeon).", "r²SCAN relaxation, 128 runs (171 atoms): 123 to 849 s each on 16 vCPUs (AMD EPYC, Intel Xeon).", "HSE06 single point, 4 runs (171 atoms): 473 to 707 s each on 16 vCPUs (AMD EPYC)."]}